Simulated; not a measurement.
{"formula": "V2O5", "space_group": "Pmmn", "property": "relaxed structure and ground state", "method": {"name": "PBE+U (U = 2.4 eV on V)", "program": "dft", "in_general": "The crystal is relaxed with density functional theory in a plane-wave PAW code, using PBE+U, with spin. That is PBE, a GGA functional, with Dudarev's U of 2.4 eV on V, 2.8 eV on Cr, 3.9 eV on Mn, 3.5 eV on Fe, 3.32 eV on Co, 6.2 eV on Ni, 4.38 eV on Mo and 6.2 eV on W. DFT starts from a learned potential's guess (PET-MAD or PET-OMat) where that lies near the starting structure, and from the starting structure too where the guess goes far. A few collinear magnetic orders are tried wherever a moment survives, and the relaxation keeps the starting symmetry unless such an order, or an order of the orbitals, lowers it. All this is at 0 K, for perfectly ordered crystals, without zero-point energy, spin–orbit coupling or long-range dispersion forces. Each U acts on the metal's d orbitals, made orthogonal to its neighbours' orbitals. The values are those that Wang et al. use (2021, Sci. Rep. 11, 15496), but we refitted V's, Cr's and Fe's to measured enthalpies, since theirs act on other orbitals and are too strong on these. With a U the d electrons can settle in several states, so the DFT code searches for the lowest within the cell. Where its orbitals have less symmetry than the crystal, the atoms are free to follow.", "caveats": ["The reference energies of O₂, F₂, Cl₂ and each metal with a U, and most values of U, were fitted to measured formation enthalpies, which may have included this crystal's."]}, "structure": {"origin_choice": 2, "cell": {"a": 3.589, "b": 11.455, "c": 4.924}, "sites": [["V", "4e", 0.25, 0.1009, 0.1098], ["O", "2a", 0.25, 0.25, 1.0004], ["O", "4e", 0.25, 0.1052, 0.4306], ["O", "4e", 0.25, 0.5684, 0.9904]], "relaxed_in": "PBE+U (U = 2.4 eV on V)", "starting_structure": "a measured one from the Crystallography Open Database", "before_relaxation": {"space_group": "Pmmn", "origin_choice": 2, "cell": {"a": 3.564, "b": 11.512, "c": 4.368}, "sites": [["V", "4e", 0.25, 0.1012, 0.1083], ["O", "2a", 0.25, 0.25, 0.999], ["O", "4e", 0.25, 0.1043, 0.469], ["O", "4e", 0.25, 0.5689, 0.997]]}}, "values": {"volume_Å3_per_atom": 14.46, "density_g_per_cm3": 2.98, "formation_energy_eV_per_atom": -2.339, "band_gap_eV": 2.33, "least_direct_gap_eV": 2.62, "magnetic_order": "none"}, "measured": ["Measured at 292 K: a = 3.564 Å, b = 11.512 Å and c = 4.368 Å (Enjalbert and Galy, Acta Crystallographica C, 1986; COD 2020756). The relaxed volume is 13.0% larger. In the measured cell, the relaxed fractional coordinates put every atom within 0.17 Å of its measured place."], "notes_on_the_results": {"notes": ["Relaxed V₂O₅: space group Pmmn, 14 atoms in the primitive cell, 14.46 Å³ per atom, 2.98 g/cm³", "Neighbours: V has 5 O (1 at 1.58 and 4 at 1.79 to 2.03 Å) [distorted VO₅ square pyramid]. O1 has 2 V at 1.79 Å (145° apart). O2 has 1 V at 1.58 Å. O3 has 3 V (2 at 1.90 and 1 at 2.03 Å). The shortest V–V distance is 3.12 Å.", "The strongest bonds, judged by their lengths, form layers, and the shortest contact between those is O–O at 3.08 Å.", "Formation energy: −2.339 eV per atom, from V's fitted energy and O₂'s fitted energy.", "Magnetism: no moments survive from a start with parallel spins.", "Occupations of the d shells' natural orbitals, out of 1 for each spin, with U = 2.4 eV on V: V, 0.40, 0.34, 0.33, 0.32, 0.21 in both spins.", "Band gap (PBE+U): 2.33 eV, indirect, from a point near k = (0.38, 0.39, 0.5) to Γ. The least direct gap is 2.62 eV, at a point near k = (0, 0, 0.38). Here k is in the reciprocal axes of the conventional cell."]}, "run_times": {"this_calculation": ["PBE+U single point (14 atoms, 60 k-points, spin-polarised): 18 s on 4 vCPUs (Intel Xeon).", "PBE+U relaxation (14 atoms, 60 k-points, 8 steps): 22 s on 4 vCPUs (AMD EPYC).", "PBE+U relaxation (14 atoms, 216 k-points, 2 steps): 10 s on 16 vCPUs (Intel Xeon).", "PBE+U single point with band energies, 3 runs (14 atoms, 216 k-points): from 17 s (bands at 10 k-points) to 18 s (bands at 18 k-points) on 4 vCPUs, summing to 53 s.", "Together these used 8.9 vCPU-minutes."]}}